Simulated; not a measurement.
{"material": "amorphous Si₄₈Te₅₂", "nominal_atomic_percent": {"Si": 48.0, "Te": 52.0}, "how_its_cells_were_made": "A learned potential (a NEP) cooled 6 melts of about 100 atoms (starting temperature 1200 K) at 0.7 K/ps, under 0.3 GPa, and another, PET-MAD, annealed them. VASP, in r²SCAN+rVV10 without spin, then relaxed each glass's atoms and volume at 0 K. The melts were cooled under a load, which was chosen to bring six trial glasses near their measured densities. So fast a quench leaves more disorder than a real glass has, and the composition may really crystallise or unmix.", "cell": "Number 1 of 6. One cell's values scatter about the glass's.", "atoms_in_the_cell": {"Si": 48, "Te": 52}, "structure": {"method": "A learned potential's quench, last relaxed in r²SCAN+rVV10 by our DFT code.", "cubic_cell_side_angstrom": 14.852, "positions_angstrom": {"Si": [[8.57, 6.01, 0.1], [0.66, 12.04, 5.48], [0.82, 3.66, 7.81], [1.55, 1.41, 7.76], [14.81, 0.64, 4.21], [8.07, 9.95, 10.27], [3.95, 12.63, 11.82], [3.68, 2.52, 11.13], [1.22, 5.45, 11.23], [14.51, 0.52, 6.6], [7.9, 9.83, 1.61], [10.93, 11.33, 12.52], [5.24, 11.81, 8.8], [1.43, 8.21, 4.48], [0.16, 6.82, 3.04], [14.02, 5.09, 4.27], [2.09, 1.1, 10.03], [14.52, 14.61, 12.33], [8.23, 4.36, 6.68], [8.44, 11.39, 7.19], [7.25, 4.02, 14.59], [13.38, 3.4, 8.47], [7.12, 12.19, 10.02], [0.3, 1.78, 11.35], [13.75, 5.25, 11.47], [3.47, 13.21, 8.13], [0.81, 4.98, 5.93], [4.38, 6.56, 5.87], [14.77, 9.89, 5.13], [2.27, 5.03, 9.15], [13.3, 3.06, 10.77], [13.5, 8.35, 2.05], [6.75, 2.17, 1.16], [11.77, 7.47, 13.62], [0.84, 13.4, 3.6], [13.54, 5.93, 13.74], [2.54, 13.68, 10.28], [12.17, 14.42, 12.26], [13.94, 3.38, 2.6], [11.41, 8.01, 0.99], [0.68, 7.05, 14.42], [8.52, 11.7, 4.88], [8.33, 14.73, 3.72], [0.97, 7.25, 6.56], [1.78, 13.04, 0.57], [5.27, 2.51, 12.89], [12.05, 5.25, 7.96], [7.81, 1.91, 4.77]], "Te": [[6.32, 13.57, 12.01], [9.6, 5.34, 8.6], [9.97, 9.88, 8.5], [12.3, 1.51, 7.26], [14.24, 8.98, 7.47], [8.3, 13.63, 8.3], [6.68, 7.95, 10.27], [4.99, 4.89, 13.82], [1.81, 5.74, 1.43], [8.76, 0.7, 1.35], [6.11, 10.35, 6.97], [3.59, 0.44, 6.6], [5.76, 2.56, 3.44], [10.15, 6.14, 2.09], [3.94, 10.46, 10.52], [7.03, 2.21, 7.17], [12.09, 6.15, 5.57], [11.19, 13.21, 14.24], [13.7, 13.01, 6.9], [1.39, 2.32, 2.94], [12.75, 6.91, 9.82], [2.11, 7.49, 12.37], [10.37, 13.3, 4.16], [11.44, 12.76, 10.48], [12.59, 1.3, 3.15], [3.17, 13.44, 2.65], [12.62, 9.88, 3.84], [9.64, 3.62, 4.71], [13.11, 3.73, 0.17], [4.62, 4.3, 9.66], [1.8, 3.43, 12.77], [14.41, 12.4, 1.65], [1.22, 0.33, 14.25], [3.94, 8.47, 4.24], [6.56, 11.67, 0.91], [11.28, 1.93, 11.79], [2.72, 11.32, 6.65], [3.02, 7.31, 8.1], [2.95, 11.45, 13.85], [6.84, 6.54, 6.33], [6.5, 13.19, 4.53], [7.75, 2.66, 12.46], [6.83, 7.81, 0.46], [12.72, 9.5, 12.4], [0.38, 9.4, 0.53], [9.84, 6.09, 12.74], [3.18, 4.49, 5.06], [4.81, 0.96, 14.81], [10.36, 10.29, 1.06], [0.23, 12.79, 10.65], [8.25, 9.32, 4.11], [8.79, 10.07, 12.66]]}}, "density": {"method": "The volume that VASP's r²SCAN+rVV10 gave after the learned potential's quench.", "known_error": "It was about 4% under the measured density in 32 chalcogenide glasses and films.", "g_per_cm3": 4.05}, "thermal_conductivity": {"method": "Calculated by the harmonic theory of Allen and Feldman, in r²SCAN+rVV10 without spin, by our plane-wave PAW DFT code. That relaxed the cell's atoms again at its volume, to 0.003 eV/Å, and found its force constants by perturbation theory, at 300 eV and Γ. They were interpolated to 4×4×4 wavevectors. The long-ranged forces of the Born charges are left out in this cell, where the filled and empty levels at that k-point, which may be a defect's, lie within 0.5 eV, and the levels there are smeared by 0.05 eV. A mode's diffusivity sums its couplings to the others by the heat flux, and we gave that sum's delta function a Gaussian's standard deviation of 0.45 meV, which is four spacings of the lower half of the modes. The modes have Bose–Einstein statistics, and the structure is frozen at every temperature. Anharmonicity, the long free paths of sound waves, any electrons' heat and a film's interfaces are left out.", "known_error": "It usually reads low, and it failed its check on changes. For about 35 chalcogenide glasses and films at room temperature, it gave a median of about 0.75 of the measured value, and 0.6 to 1.15 for eight in ten. Most bulk selenides read about 0.7, as did Ge₂Sb₂Te₅, the best-measured film, while one laboratory's films and two Te-rich glasses mostly read high. It followed the changes among bulk Ge–Ga–Se glasses, but among like tellurides it did worse than assuming none. Other temperatures are unchecked, and many such glasses soften or crystallise below 600 K.", "at_300_k_w_per_m_k": 0.145, "along_x_y_and_z_at_300_k_w_per_m_k": [0.118, 0.147, 0.171], "by_temperature_w_per_m_k": {"100 K": 0.123, "150 K": 0.134, "200 K": 0.14, "250 K": 0.143, "300 K": 0.145, "400 K": 0.148, "500 K": 0.149, "600 K": 0.149}}, "run_times": ["r²SCAN+rVV10 relaxation, perturbation theory and Allen–Feldman sums in our DFT code (100 atoms): 741 s on 16 vCPUs (AMD EPYC)."]}